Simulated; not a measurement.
{"formula": "KPdPu2Se4", "space_group": "Cmcm", "property": "orbital make-up of the electronic states", "method": {"name": "r²SCAN+rVV10, with Löwdin's projections of the states", "program": "our DFT code", "known_error": "In our tests on 61 crystals, our DFT code and VASP agreed within 0.05 eV on a centre and 1 point on a share nine times in ten, but another choice of orbitals often changes a share by 10 to 60% of itself, and typically moves a centre by 0.1 eV, or by 0.3 for an early metal's d and 0.7 for a metal's p."}, "notes": ["Our DFT code projects the states on free atoms' orbitals, made orthogonal by Löwdin's method, and our own script averages over energy, so counts and shares are approximate.", "A shell's centre is the mean energy of the middle 80% of its filled states, over all its element's atoms, and its marks are the means around their 10% and 90% points. Its count includes its share of the bonds, so a formally empty shell has one too.", "Energies are from the Fermi level, and states are counted down to −12 eV, or −17 for K 3p, Pu 6d and Se 4p. A shell may have gaps between its marks, so its centre is a mean and needn't be a level. Weight in a distant band can pull a mark far out, and the centre too.", "In reality the 5f states of Pu are much changed by spin–orbit coupling and by correlation, which are left out, so their figures are only a rough guide.", "Densities of states are of both spins, and are converged to about 5%, except beside narrow peaks and in dips. Those at the Fermi level are averaged over about 0.1 eV, so beside a steep edge they take in its tail.", "The empty d shell of K isn't projected on, though those of Ca, Sr and Ba are. So the other atoms' figures take in part of that weight, and can read up to about a fifth higher than they would beside one of those three.", "The rest of the states lies in shells that aren't named, such as most elements' outer s, or in no orbital, as between the atoms. Most metals' empty p shells aren't projected on, so their neighbours' counts and shares take in part of that weight.", "The d shell of Pu is wide enough to take in part of the neighbours' states, so its weight in the filled states and at the Fermi level can be too high.", "These states are calculated without spin–orbit coupling, which would split Se 4p.", "The remaining notes are on the crystal's structure and ground state.", "A partly filled 5f shell has several states in r²SCAN, and a calculation can end in one that is up to 0.1 eV per atom above the lowest, with another gap and another ranking of the magnetic orders. In our tests, r²SCAN's volumes for metals with moments on plutonium ran from 6% too small to 10% too large.", "The ground state's moments on plutonium are the spins alone, without the orbital moments that spin–orbit coupling brings. The real moments on plutonium, and their order, may be quite different, and in many such metals they vanish.", "DFT can miss strong correlation in the 5f bands of plutonium, so the real states at the Fermi level may be quite different.", "r²SCAN+rVV10 can give a metal moments that are too large, or that the real one lacks, and can choose the wrong order."], "caution": "The crystal's structure or ground state is in some doubt; see the notes after the results.", "structure": {"cell": {"a": 4.11, "b": 14.315, "c": 14.346}, "sites": [["K", "4c", 0, 0.1168, 0.25], ["Pd", "4c", 0, 0.8453, 0.25], ["Pu", "8f", 0, 0.3669, 0.066], ["Se", "4a", 0, 0, 0], ["Se", "4c", 0, 0.4447, 0.25], ["Se", "8f", 0, 0.2676, 0.6098]], "relaxed_in": "r²SCAN+rVV10", "starting_structure": "a calculated one from the Alexandria database"}, "values": {"filled_shells": {"K 3p": {"electrons_per_atom": 6.0, "centre_eV": -14.0, "lower_mark_eV": -14.2, "upper_mark_eV": -13.5}, "Pd 4d": {"electrons_per_atom": 9.1, "centre_eV": -2.52, "lower_mark_eV": -4.4, "upper_mark_eV": -0.8}, "Pu 6d": {"electrons_per_atom": 2.2, "centre_eV": null, "lower_mark_eV": null, "upper_mark_eV": -1.2}, "Pu 5f": {"electrons_per_atom": 5.3, "centre_eV": -0.99, "lower_mark_eV": -2.1, "upper_mark_eV": -0.2}, "Se 4p": {"electrons_per_atom": 4.5, "centre_eV": -2.96, "lower_mark_eV": -4.5, "upper_mark_eV": -1.1}}, "states_at_the_fermi_level_per_eV_per_atom": 0.52, "mean_states_per_eV_per_atom_in_ranges_from_the_fermi_level": {"−1.5 to 0 eV": 1.24, "−0.3 to 0 eV": 0.8, "0 to 0.3 eV": 0.36, "0 to 1.5 eV": 0.42}, "shares_at_the_fermi_level_percent": {"Pu 5f": 59, "Se 4p": 18, "Pd 4d": 16, "Pu 6d": 5, "the rest": 2}, "states_at_the_fermi_level_per_eV_per_atom_of_its_element": {"Pd 4d": 0.66, "Pu 6d": 0.1, "Pu 5f": 1.24, "Se 4p": 0.19}}, "ground_state": {"method": "r²SCAN+rVV10", "program": "our DFT code", "energy_above_hull_meV_per_atom": 39, "magnetic_order": "ferromagnetic", "kind_of_order_is_decided_in_this_method": false}, "notes_on_the_results": {"notes": ["Part of Pu 6d lies far down, among the s bands, which pull its lower mark down to −12.9 eV, and can pull its centre too, which comes out at −4.37 eV, so neither is given as a value.", "Within 1.5 eV of the Fermi level the density of states, per eV and atom and averaged over about 0.1 eV, is highest (1.76) at −1.05 eV. It stays above half of that from −1.83 to −0.43 eV, which reaches beyond those 1.5 eV. Within 1.5 eV of the Fermi level it is lowest (0.084) at +1.40 eV.", "The remaining notes are on the crystal's structure and ground state.", "The magnetic order is undecided, since the lowest states are too close to rank with confidence.", "Spin–orbit coupling takes the ground state's density of states at the Fermi level from 0.52 to 0.89 per eV per atom. So large a change may come from a sharp peak, and is then unreliable."]}, "run_times": {"this_property": ["Our DFT code, r²SCAN+rVV10 single point with density of states (16 atoms, 243 k-points, 1,445-point k-mesh for the density of states, spin-polarised): 12 min on 32 vCPUs (Intel Xeon)."]}}